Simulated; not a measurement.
{"material": "amorphous SiO₂/largely crystalline HfO₂ with an oxide layer of 50% Hg and 50% Yb", "family": "dipole layers between amorphous silica and largely crystalline hafnia", "design": {"dopant": "Yb", "codopant": "Hg", "share": 50}, "added_cations_1e14_per_cm2": {"Hg": 3.63, "Yb": 3.63}, "method": "Learned potentials made this structure. NEP89 quenched the two films, and PET-MAD relaxed them, and then, with every mass set to 25 u, melted the middle of the stack at 5000 K, held it at 3200 K for 4.5 ps, cooled it to 1400 K in 9 ps and then to 100 K, and relaxed it. r²SCAN in VASP at 420 eV (PAW, Γ point, dipole correction) then relaxed it for up to 12 steps, towards 0.12 eV/Å. Atoms tagged 0 stayed where the potentials put them, and those tagged 2 moved as one body. A threshold shift is the vacuum step of a blank, which is the same stack with a layer of HfO₂, less this stack's. The learned potential is poor for open 4f shells, so it melted Lu in place of Yb, and only the DFT relaxation tells the two apart. There Yb is trivalent, with its 4f electrons held in the core, so their levels are left out of the gap. Our DFT code has no PAW file of Eu, Gd or Yb with 4f in the core, so VASP calculated these cells. The undoped ones are our DFT code's.", "check_against_measurements": "This method missed its check: for six elements, differences between mean shifts were 0.32 V off, where 0.25 was allowed and predicting no change gives 0.44. That supports a large change's direction, and not its size. The other quantities are unchecked. No measured shift was compared for Hg. No measured shift was compared for Yb.", "limits": "There is no silicon channel, gate metal or fixed charge, and the layer was put at the interface by hand. The potentials have no explicit long-range electrostatics. PET-MAD's energies favour large dipoles more than r²SCAN's do, so it probably exaggerates differences between layers. The slab's free faces can set its gap. The melt's height is fixed by an assumed volume for each oxide, which the added thickness mostly repeats.", "note": "This is one small glass. Its step scatters from glass to glass by 0.6 to 1.2 V, depending on the layer, so only the mean of many is a prediction. A state's shares are of its weight inside VASP's PAW spheres, and another division would give other shares.", "zero_of_the_shifts": "The blank only adds HfO₂ to HfO₂, which should shift nothing, yet its vacuum step lies 0.26 ± 0.05 V from that of the stack with no layer, for an unknown cause. So the zero of these shifts is unsure by about that much, and those from the blank were mostly more negative than the measured ones.", "left_out_of_the_mean_because": "the gap was under 0.2 eV", "r2SCAN": {"vacuum_step_hafnia_less_silica_eV": -0.384, "slab_gap_eV": 0.104, "highest_filled_state_shares": {"O": 0.93, "Si": 0.0, "Hf": 0.05, "Yb": 0.01, "Hg": 0.01}, "lowest_empty_state_shares": {"O": 0.68, "Si": 0.01, "Hf": 0.01, "Yb": 0.04, "Hg": 0.26}, "threshold_shift_V": -0.882, "largest_force_left_eV_per_angstrom": 0.3, "dopants": {"Hg": {"effective_coordination_number": 2.94, "oxygen_bond_angstrom": 2.264, "share_of_its_oxygens_on_Si": 0.55, "share_of_its_oxygens_on_Hf": 0.36}, "Yb": {"effective_coordination_number": 5.11, "oxygen_bond_angstrom": 2.178, "share_of_its_oxygens_on_Si": 0.47, "share_of_its_oxygens_on_Hf": 0.53}}, "Si_O_Si_bridges": 42, "oxygens_on_one_Si": 12, "O_O_bonds": 0}, "structure_from_the_learned_potentials": {"cell_angstrom": [10.5, 10.5, 29.0], "elements": "O O Si O O O O O O Si Si O Si Si Si O O O Si O O O Si O O O Si Si O O Si O O O Si O Si O O Si O O O O O Si O Si O Si Si O O Si Si Si O O O O O Si O O O O Si Si O O O O Hf O O Hf Hf O O Hf O O O Hf O O O O O O O O O Hf O O O Hf Hf O O Hf O Hf O O Hf O Hf O Hf O O O Hf O Hf Hf O O O O O Hf Hf O Hf Hf Hf Hf O O O O O O Hf O O O O Hf O O Yb Hg O O Yb O O Yb O O O Hg O Hg O O Yb Hg", "tags": "011110111000001011111011111000010110111000100010011000110110111011010101211221211111222112112222112221111222212121111222221121121111112211222222111111111111111111", "positions_angstrom": [[4.499, 5.243, 8.054], [0.035, 1.396, 12.362], [9.034, 3.517, 18.241], [7.695, 2.696, 14.138], [2.644, 7.961, 11.841], [5.368, 9.921, 7.884], [5.46, 0.661, 14.811], [9.173, 10.434, 10.602], [8.923, 5.381, 11.136], [0.792, 3.009, 8.704], [7.914, 2.068, 6.43], [8.447, 5.785, 8.563], [2.76, 0.124, 5.69], [0.438, 2.083, 5.919], [7.984, 6.223, 10.063], [2.792, 8.955, 5.276], [9.856, 4.565, 13.601], [0.306, 8.502, 10.58], [10.228, 5.156, 12.185], [6.332, 5.971, 10.086], [8.996, 8.597, 12.634], [0.823, 3.657, 5.535], [3.573, 0.136, 11.084], [6.193, 1.056, 9.878], [8.247, 7.822, 10.252], [8.332, 2.282, 11.523], [1.32, 0.747, 13.136], [3.788, 9.513, 8.077], [1.086, 4.467, 7.985], [6.609, 2.054, 5.425], [2.963, 7.455, 6.107], [5.722, 8.674, 13.852], [4.731, 3.863, 5.8], [3.887, 1.695, 10.68], [5.06, 5.025, 9.612], [4.02, 1.155, 5.271], [2.162, 4.719, 10.461], [0.361, 6.672, 12.306], [4.684, 10.278, 12.202], [8.201, 5.135, 7.106], [9.337, 1.757, 5.677], [6.716, 5.608, 6.537], [1.841, 1.894, 14.196], [8.079, 3.522, 7.134], [2.84, 0.066, 7.309], [6.01, 0.874, 8.299], [3.774, 5.048, 10.631], [5.057, 2.26, 5.957], [9.622, 5.495, 6.336], [9.617, 1.455, 11.007], [5.393, 2.251, 10.662], [3.342, 8.028, 7.584], [1.396, 0.926, 5.229], [5.08, 5.308, 6.524], [1.339, 7.383, 11.147], [5.719, 10.242, 13.485], [7.493, 1.018, 7.62], [2.182, 0.225, 11.877], [1.064, 4.349, 11.633], [1.676, 6.366, 6.124], [1.612, 6.216, 10.029], [7.326, 1.988, 12.761], [10.202, 2.366, 9.76], [4.261, 6.503, 5.726], [3.53, 9.748, 9.701], [7.153, 0.366, 12.95], [0.707, 5.04, 6.473], [9.265, 8.853, 11.052], [0.707, 1.94, 7.501], [2.099, 3.3, 9.651], [5.08, 1.998, 7.57], [5.892, 2.55, 12.169], [9.017, 4.771, 22.232], [3.558, 4.816, 18.061], [9.914, 8.785, 16.001], [3.765, 2.184, 23.337], [7.265, 2.185, 23.339], [1.629, 6.928, 14.687], [5.514, 6.133, 23.712], [2.073, 8.682, 18.475], [0.14, 9.656, 18.244], [5.474, 10.413, 19.987], [8.966, 10.343, 20.168], [8.6, 8.638, 17.613], [0.261, 8.907, 21.956], [9.018, 3.329, 23.761], [3.765, 8.906, 21.953], [2.397, 9.692, 16.793], [1.639, 3.913, 16.208], [3.769, 6.185, 21.754], [5.46, 3.447, 15.993], [2.146, 10.157, 19.958], [7.26, 8.905, 21.954], [9.01, 10.019, 22.239], [7.263, 6.187, 21.754], [9.011, 0.885, 23.711], [3.976, 7.76, 18.422], [0.308, 6.095, 19.571], [5.513, 10.023, 22.242], [7.27, 3.656, 21.945], [2.014, 3.326, 23.755], [0.263, 0.829, 19.527], [5.455, 5.291, 20.071], [5.502, 3.698, 18.146], [9.068, 5.183, 20.288], [0.266, 6.187, 21.752], [5.518, 4.773, 22.23], [5.514, 0.888, 23.718], [0.262, 7.43, 23.342], [9.105, 2.187, 19.215], [3.764, 7.431, 23.342], [1.946, 2.157, 19.884], [9.009, 8.575, 23.766], [1.927, 7.39, 20.135], [0.584, 10.466, 16.292], [4.346, 6.81, 15.669], [7.369, 6.102, 19.512], [0.264, 2.183, 23.336], [2.013, 6.131, 23.708], [3.768, 3.655, 21.944], [2.014, 0.884, 23.709], [0.261, 0.936, 21.752], [9.223, 7.103, 18.792], [7.232, 0.92, 19.466], [7.26, 7.43, 23.343], [3.728, 2.256, 17.921], [1.958, 3.348, 18.224], [2.013, 10.018, 22.237], [5.626, 7.492, 17.073], [3.561, 6.162, 19.645], [6.088, 5.721, 17.631], [6.59, 1.997, 17.842], [1.998, 4.826, 20.036], [7.842, 10.455, 17.726], [3.771, 0.936, 21.754], [2.013, 8.574, 23.764], [3.898, 1.266, 19.706], [8.877, 3.259, 16.644], [7.261, 0.936, 21.755], [0.266, 3.656, 21.942], [5.51, 8.578, 23.771], [2.017, 4.77, 22.23], [9.014, 6.133, 23.71], [5.516, 3.331, 23.757], [10.409, 3.118, 15.076], [6.556, 4.874, 14.766], [7.333, 8.019, 16.193], [7.607, 4.228, 18.625], [0.056, 8.103, 14.108], [6.853, 7.931, 18.771], [0.829, 1.601, 17.645], [2.454, 5.918, 16.245], [1.341, 6.824, 17.809], [1.02, 9.978, 14.119], [5.396, 2.556, 19.929], [7.352, 7.151, 13.754], [9.663, 1.118, 15.424], [3.624, 7.672, 13.726], [10.489, 4.3, 18.41], [5.651, 3.535, 9.732], [7.504, 1.505, 15.984], [3.797, 2.249, 15.203]]}, "structure_after_r2SCAN": {"cell_angstrom": [10.5, 10.5, 29.0], "elements": "O O Si O O O O O O Si Si O Si Si Si O O O Si O O O Si O O O Si Si O O Si O O O Si O Si O O Si O O O O O Si O Si O Si Si O O Si Si Si O O O O O Si O O O O Si Si O O O O Hf O O Hf Hf O O Hf O O O Hf O O O O O O O O O Hf O O O Hf Hf O O Hf O Hf O O Hf O Hf O Hf O O O Hf O Hf Hf O O O O O Hf Hf O Hf Hf Hf Hf O O O O O O Hf O O O O Hf O O Yb Hg O O Yb O O Yb O O O Hg O Hg O O Yb Hg", "tags": "011110111000001011111011111000010110111000100010011000110110111011010101211221211111222112112222112221111222212121111222221121121111112211222222111111111111111111", "positions_angstrom": [[4.499, 5.243, 8.054], [-0.211, 1.512, 12.313], [8.752, 3.568, 17.917], [7.626, 2.662, 13.923], [2.556, 8.142, 11.708], [5.368, 9.921, 7.884], [5.415, 0.472, 14.75], [9.13, 10.495, 10.432], [8.822, 5.443, 11.099], [0.792, 3.009, 8.704], [7.914, 2.068, 6.43], [8.447, 5.785, 8.563], [2.76, 0.124, 5.69], [0.438, 2.083, 5.919], [7.917, 6.279, 10.004], [2.792, 8.955, 5.276], [9.785, 4.786, 13.543], [0.252, 8.541, 10.336], [10.154, 5.246, 12.073], [6.282, 6.023, 10.059], [8.966, 8.678, 12.442], [0.823, 3.657, 5.535], [3.369, 0.218, 10.981], [6.121, 1.054, 9.881], [8.177, 7.884, 10.117], [8.128, 2.296, 11.309], [1.092, 0.746, 12.941], [3.788, 9.513, 8.077], [1.086, 4.467, 7.985], [6.609, 2.054, 5.425], [2.963, 7.455, 6.107], [5.482, 8.58, 13.374], [4.731, 3.863, 5.8], [3.779, 1.726, 10.514], [5.033, 5.053, 9.603], [4.02, 1.155, 5.271], [2.143, 4.76, 10.415], [0.304, 6.76, 12.09], [4.299, 10.452, 12.282], [8.201, 5.135, 7.106], [9.337, 1.757, 5.677], [6.716, 5.608, 6.537], [1.617, 1.749, 14.14], [8.079, 3.522, 7.134], [2.84, 0.066, 7.309], [6.01, 0.874, 8.299], [3.753, 5.067, 10.638], [5.057, 2.26, 5.957], [9.622, 5.495, 6.336], [9.473, 1.521, 10.882], [5.28, 2.275, 10.575], [3.342, 8.028, 7.584], [1.396, 0.926, 5.229], [5.08, 5.308, 6.524], [1.293, 7.468, 10.958], [5.535, 10.229, 13.324], [7.493, 1.018, 7.62], [1.882, 0.383, 11.58], [0.985, 4.428, 11.549], [1.676, 6.366, 6.124], [1.658, 6.264, 9.921], [7.165, 1.965, 12.569], [10.142, 2.456, 9.72], [4.261, 6.503, 5.726], [3.479, 9.737, 9.681], [6.935, 0.335, 12.703], [0.707, 5.04, 6.473], [9.221, 8.917, 10.858], [0.707, 1.94, 7.501], [2.091, 3.32, 9.651], [5.08, 1.998, 7.57], [5.706, 2.556, 12.11], [8.743, 4.788, 21.804], [3.303, 4.833, 17.67], [9.732, 8.766, 15.708], [3.491, 2.201, 22.91], [6.991, 2.202, 22.912], [1.712, 7.004, 14.281], [5.24, 6.15, 23.285], [1.806, 8.696, 18.104], [-0.096, 9.7, 17.867], [5.214, 10.477, 19.558], [8.715, 10.331, 19.741], [8.438, 8.694, 17.289], [-0.013, 8.925, 21.528], [8.744, 3.346, 23.334], [3.491, 8.924, 21.525], [2.184, 9.694, 16.425], [1.371, 3.992, 15.863], [3.495, 6.202, 21.326], [5.198, 3.425, 15.651], [1.87, 10.181, 19.546], [6.985, 8.923, 21.527], [8.736, 10.037, 21.811], [6.989, 6.204, 21.326], [8.737, 0.902, 23.284], [3.69, 7.753, 18.008], [0.044, 6.099, 19.172], [5.239, 10.04, 21.814], [6.996, 3.674, 21.518], [1.74, 3.344, 23.328], [0.004, 0.868, 19.152], [5.208, 5.356, 19.606], [5.234, 3.732, 17.792], [8.806, 5.159, 19.854], [-0.008, 6.205, 21.325], [5.244, 4.79, 21.803], [5.24, 0.905, 23.291], [-0.012, 7.447, 22.914], [8.824, 2.237, 18.889], [3.49, 7.448, 22.914], [1.663, 2.18, 19.486], [8.735, 8.592, 23.339], [1.653, 7.4, 19.706], [0.393, 10.504, 15.951], [4.203, 6.907, 15.293], [7.142, 6.131, 19.183], [-0.01, 2.201, 22.908], [1.739, 6.148, 23.281], [3.494, 3.672, 21.516], [1.739, 0.902, 23.281], [-0.013, 0.953, 21.325], [8.962, 7.135, 18.444], [7.006, 0.919, 19.113], [6.986, 7.448, 22.915], [3.436, 2.268, 17.504], [1.684, 3.369, 17.861], [1.739, 10.036, 21.809], [5.444, 7.634, 16.816], [3.293, 6.179, 19.261], [5.756, 5.785, 17.096], [6.348, 2.035, 17.558], [1.737, 4.851, 19.61], [7.604, 10.468, 17.386], [3.497, 0.953, 21.327], [1.739, 8.591, 23.337], [3.618, 1.297, 19.303], [8.61, 3.237, 16.334], [6.987, 0.954, 21.328], [-0.008, 3.674, 21.514], [5.236, 8.595, 23.343], [1.743, 4.788, 21.803], [8.74, 6.15, 23.283], [5.242, 3.348, 23.329], [10.12, 3.073, 14.83], [6.469, 4.782, 14.497], [7.112, 8.146, 15.856], [7.307, 4.332, 18.191], [-0.117, 8.057, 13.884], [6.604, 7.956, 18.444], [0.557, 1.65, 17.248], [2.308, 5.889, 15.986], [1.067, 6.832, 17.372], [0.827, 9.9, 13.811], [4.988, 2.683, 19.55], [7.288, 7.133, 13.623], [9.406, 1.047, 15.112], [3.481, 7.81, 13.568], [10.224, 4.322, 18.03], [5.629, 3.567, 9.698], [7.278, 1.439, 15.748], [3.567, 2.225, 14.97]]}, "run_times": ["melt and quench of 2 cells with the learned potential PET-MAD, 64 runs (162 atoms): 2,066 to 5,110 s each on 4 vCPUs (AMD EPYC, Intel Xeon).", "r²SCAN relaxation in VASP, 114 runs (162 atoms): 1,235 to 19,064 s each on 16 vCPUs (AMD EPYC, Intel Xeon).", "HSE06 single point in VASP, 3 runs (162 atoms): 1,603 to 1,974 s each on 16 vCPUs (AMD EPYC)."]}